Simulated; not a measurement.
{"formula": "RbAu3Ga2", "space_group": "Pnma", "property": "relaxed structure and formation energy", "method": {"name": "r²SCAN", "program": "dft", "known_error": "On alloys and other crystals with few anions or none in our tests, it missed measured formation enthalpies by 0.05 eV per atom and volumes by 1.5% on average. Its competing phases and elements may have used any of our builds. Put on one zero, their energies agreed within 0.13 meV per atom in nine of ten, but about one magnetic run in fifty ended in another state."}, "notes": ["A learned potential took the relaxation's first steps, and DFT finished it. No distortion of lower symmetry was looked for, except any that an order of spins or orbitals brings, so the crystal may be unstable against one.", "The values with spin–orbit coupling rest on a further run, with no atom moved. All the others leave it out.", "The hull is built from a list of measured and predicted phases of these elements, in the same method. Most of those were relaxed by a learned potential and then loosely by DFT, which in a few left the potential's cell as it was.", "In our tests the cohesive energies of 22 transition metals missed by 0.4 eV per atom on average, and a compound carries its elements' errors in proportion.", "The states at the Fermi level are averaged over about 0.1 eV.", "A label such as Au1 counts that element's sites, in the structure's order.", "The formation energy is relative to bcc Rb, fcc Au and α-Ga.", "Our list of phases has no other structure of this formula, so none was compared."], "structure": {"cell": {"a": 13.419, "b": 5.64, "c": 7.043}, "sites": [["Rb", "4c", 0.0727, 0.25, 0.0992], ["Au", "4c", 0.2853, 0.25, 0.3905], ["Au", "4c", 0.29, 0.25, 0.7991], ["Au", "4c", 0.4952, 0.25, 0.923], ["Ga", "8d", 0.1541, 0.5026, 0.6033]], "relaxed_in": "r²SCAN", "before_relaxation": {"source": "a measured one from the Crystallography Open Database", "space_group": "Pnma", "cell": {"a": 13.384, "b": 5.577, "c": 7.017}, "sites": [["Rb", "4c", 0.072, 0.25, 0.0983], ["Au", "4c", 0.2839, 0.25, 0.3911], ["Au", "4c", 0.2885, 0.25, 0.8016], ["Au", "4c", 0.4933, 0.25, 0.9245], ["Ga", "8d", 0.1533, 0.5017, 0.6053]]}}, "values": {"formation_energy_eV_per_atom": -0.362, "energy_above_hull_meV_per_atom": 0, "cohesive_energy_eV_per_atom": 3.14, "band_gap_eV": 0.0, "states_at_fermi_level_per_eV_per_atom": 0.28, "unenhanced_sommerfeld_coefficient_mJ_per_K2_per_mol_of_atoms": 0.65, "density_g_per_cm3": 10.17, "volume_Å3_per_atom": 22.21, "magnetic_order": "none", "formation_energy_with_spin_orbit_eV_per_atom": -0.366, "band_gap_with_spin_orbit_eV": 0.0, "states_at_fermi_level_with_spin_orbit_per_eV_per_atom": 0.29, "dimensions_of_bonding": 3, "is_polar": false, "nearest_neighbours_Å": {"Au–Ga": 2.57, "Rb–Au": 3.51}, "neighbours": {"Rb": "11 Au at 3.51 to 3.86 Å, 2 Rb at 3.70 Å and 8 Ga at 3.92 to 3.98 Å", "Au1": "4 Ga (2 at 2.59 and 2 at 2.72 Å), 3 Au (1 at 2.88 and 2 at 3.06 Å) and 4 Rb (1 at 3.51, 2 at 3.71 and 1 at 3.86 Å)", "Au2": "4 Ga (2 at 2.66 and 2 at 2.69 Å), 4 Au (1 at 2.88, 1 at 2.89 and 2 at 3.06 Å) and 3 Rb (1 at 3.60 and 2 at 3.65 Å)", "Au3": "4 Ga (2 at 2.57 and 2 at 2.75 Å), 3 Au (1 at 2.89 and 2 at 3.02 Å) and 4 Rb (1 at 3.52, 2 at 3.74 and 1 at 3.82 Å)", "Ga": "6 Au at 2.57 to 2.75 Å, 2 Ga at 2.79 and 2.85 Å and 4 Rb at 3.92 to 3.98 Å"}, "lowest_mixture_of_other_formulas": [{"formula": "RbAu4Ga4", "space_group": "I4/m", "share_of_atoms": 0.66, "formation_energy_eV_per_atom": -0.335, "structure_is_from": "Alexandria"}, {"formula": "Rb4Au7Ga2", "space_group": "R-3m", "share_of_atoms": 0.26, "formation_energy_eV_per_atom": -0.391, "structure_is_by_analogy": true}, {"formula": "RbAu5", "space_group": "P6/mmm", "share_of_atoms": 0.08, "formation_energy_eV_per_atom": -0.215, "structure_is_from": "the Materials Project"}], "energy_above_that_mixture_meV_per_atom": -22}, "measured": ["Measured at an unlisted temperature: a = 13.384 Å, b = 5.577 Å and c = 7.017 Å (Smetana et al., Inorganic Chemistry, 2012; COD 4329713). The relaxed volume is 1.8% larger. In the measured cell, the relaxed fractional coordinates put every atom within 0.03 Å of its measured place.", "Measured: volume 21.82 Å³/atom (293 K, diffraction)."], "notes_on_the_results": {"notes": ["The relaxed crystal is itself among the listed phases, one from the Materials Project, and the Materials Project or the COD lists a sample in its space group.", "No lower state came from starting with parallel spins."]}, "run_times": {"relaxation_and_ground_state": ["r²SCAN single point, 3 runs (24 atoms): from 17 s (60 k-points, light settings) to 65 s (16 k-points, spin-polarised) on 4 vCPUs, summing to 2.4 min.", "r²SCAN single point, 2 runs (24 atoms): 17 s (60 k-points, spin-polarised, light settings) and 32 s (168 k-points) on 16 vCPUs.", "r²SCAN relaxation (24 atoms, 80 k-points, 5 steps): 41 s on 16 vCPUs (Intel Xeon).", "r²SCAN single point with band energies (24 atoms, 80 k-points, bands at 100 k-points): 37 s on 16 vCPUs (AMD EPYC).", "r²SCAN single point with density of states (24 atoms, 40 k-points, 320-point k-mesh for the density of states): 3 s on one H100 GPU.", "r²SCAN+SOC single point with density of states (24 atoms, 40 k-points, 320-point k-mesh for the density of states): 89 s on 16 vCPUs (AMD EPYC).", "Together these used 67 vCPU-minutes and 3 s of an H100."]}}